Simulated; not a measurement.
{"formula": "TaWB2", "space_group": "Amm2", "property": "Bader charges", "method": {"name": "r²SCAN, with Bader's analysis of the density", "program": "our DFT code", "known_error": "In our tests on over 100 crystals, our DFT code's and VASP's mean charges of an element differed by 0.01 e in the median, and by about 0.3 e at most, in perchlorates, where our DFT code's match a calculation with all the electrons."}, "notes": ["Sites are numbered by element in the order of the structure's list, and are given only where an element's atoms differ by 0.05 e or more.", "A Bader charge is not an oxidation state: in a salt it's usually smaller, and in an alloy it also counts how the atoms share the space.", "Our own script averages the atoms' charges, and gives any maximum of the density on a bond between two like atoms of a non-metal or metalloid to those atoms.", "Electrons between the atoms, as in an electride, count as an atom's unless the density has a maximum there.", "The values leave out spin–orbit coupling."], "values": {"mean_charges_e": {"Ta": 1.34, "W": 0.59, "B": -0.96}, "charges_of_unlike_sites_e": {"B1": -0.92, "B2": -1.01}, "mean_basin_volumes_Å3": {"Ta": 11.8, "W": 13.9, "B": 8.7}}, "structure": {"cell": {"a": 3.122, "b": 3.227, "c": 8.542}, "sites": [["Ta", "2a", 0, 0, 0], ["W", "2b", 0.5, 0, 0.2904], ["B", "2a", 0, 0, 0.7074], ["B", "2b", 0.5, 0, 0.5863]], "relaxed_in": "r²SCAN", "starting_structure": "a calculated one, made by putting other elements into a structure from the Materials Project or the Crystallography Open Database and relaxing it with the learned potential PET-OMat"}, "ground_state": {"method": "r²SCAN", "program": "our DFT code", "energy_above_hull_meV_per_atom": 0, "magnetic_order": "none"}, "run_times": {"this_property": ["Our DFT code, r²SCAN single point with Bader charges (4 atoms, 5,040 k-points): 26 s on 4 vCPUs (AMD EPYC)."]}}